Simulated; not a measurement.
{"formula": "Ag2TaSbO6", "space_group": "Fm-3m", "property": "spin–orbit splittings at the band edges", "method": {"name": "r²SCAN with spin–orbit coupling", "program": "dft", "known_error": "In our tests on 11 semiconductors with no atom heavier than tellurium, r²SCAN's split-off energies were typically 5% under the measured ones (in Carrier and Wei, arXiv:cond-mat/0403409), while its gaps are usually too narrow, and its spin splittings have had only one test against measurement (Sakano et al., arXiv:1205.3005)."}, "notes": ["The bands, and so the gap, were made self-consistent with spin–orbit coupling, with no atom moved.", "The crystal has an inversion, which with time reversal keeps every level twofold, so no band's spins are split.", "The remaining notes are on the crystal's structure and ground state.", "r²SCAN puts Cu's and Ag's filled d levels too high, so such a compound's gap is typically 0.8 to 1.5 eV too narrow, and can close."], "values": {"r²SCAN_gap_without_the_coupling_eV": 2.36, "r²SCAN_gap_with_the_coupling_eV": 2.33, "valence_top_at": "X", "conduction_bottom_at": "Γ", "valence_spin_splitting_meV": 0, "valence_spin_splitting_coefficient_α_eV_Å": 0, "conduction_spin_splitting_meV": 0, "conduction_spin_splitting_coefficient_α_eV_Å": 0}, "structure": {"cell": {"a": 7.876}, "sites": [["Ag", "8c", 0.25, 0.25, 0.25], ["Ta", "4a", 0, 0, 0], ["Sb", "4b", 0.5, 0.5, 0.5], ["O", "24e", 0.2506, 0, 0]], "relaxed_in": "r²SCAN", "starting_structure": "a calculated one from the Alexandria database"}, "ground_state": {"method": "r²SCAN", "program": "dft", "energy_above_hull_meV_per_atom": 52, "magnetic_order": "none"}, "notes_on_the_results": {"notes": ["Without the coupling, neither edge is a threefold level that lies clear of the other bands, so no split-off energy is given."]}, "run_times": {"this_property": ["r²SCAN+SOC single point with band energies (10 atoms, 4×4×4 k-mesh, with a search for the band edges over many further k-points): 5 s on 16 vCPUs (AMD EPYC)."]}}